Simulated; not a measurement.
{"formula": "ScVO4", "space_group": "I4_1/a", "property": "doping limits", "method": {"name": "r²SCAN supercells of the charged native defects, at one k-point, corrected for their size, and set against HSE06's band edges", "program": "VASP 6.6.1, with our DFT code for the band edges and the permittivity, and pydefect 0.10.1 for the correction", "known_error": "Where two crystals' limits differed by 0.75 eV or more, the one with the lower value had reached the higher measured carrier density in 26 of 26 p-type pairs, mostly against three oxides, and 36 of 47 n-type ones, and in wide gaps the limits can be too hopeful by 0.7 eV or more."}, "notes": ["The limits are from vacancies of Sc, V and O; the vacancy of a whole VO₄ ion; interstitial Sc, V and O; the antisites O on Sc, O on V, Sc on O, V on O, V on Sc and Sc on V. Net charges are in brackets, with any spin. With its electrons paired, each is taken at its usual charges, or, if it has none, at growing charges of both signs, up to one that is too great for it, and beyond 4 only as far as its ions' full charges lead. Unpaired electrons are tried where one of those states has a level for them. A listed state needn't be the defect's stable one anywhere in the gap, and at a high charge may include carriers that the host traps beside it. No molecular ion was calculated as an interstitial. The supercell has 96 atoms, and its images lie 9.7 Å apart. There, at one mean-value k-point, away from Γ, VASP relaxed 95 defect structures with PBEsol, and then, with r²SCAN, each defect's best at each charge that it held. A relaxation stops, often at its first step in the second functional, once it is predicted to gain under 4 meV more in the first or 8 meV in the second, and that gain is counted. One that runs out of steps may have up to 50 meV left. The size correction (after Kumagai and Oba) uses a static permittivity of 16 to 25 by axis.", "A limit is the Fermi level at which the first of these native defects costs nothing, and says nothing of whether a dopant dissolves or is shallow.", "Aligned by the mean electrostatic potential, HSE06's valence-band top lies 0.66 eV below r²SCAN's, and its conduction-band bottom 0.58 eV above r²SCAN's, whose gap is 2.74 eV with the supercell's settings. HSE06 can make a gap this wide too narrow, and both limits too hopeful. In our tests the limits were up to 0.7 eV too hopeful in main-group oxides and nitrides, and the gaps fell shortest in salts, while those of titanates and a tantalate were about right. The chemical potentials are bounded by the crystal's competing phases, calculated in our DFT code with r²SCAN at 0 K, and by O₂ at 1000 K and 1 bar, with free energies from CODATA and the NIST-JANAF tables. Any lower form of its own formula is ignored.", "The remaining notes are on the crystal's structure and ground state.", "In our tests on thirteen oxides of pentavalent V, the gap in r²SCAN was from 13% narrower than the measured one to 30% wider, and more often wider."], "caution": "Some of these results are doubtful; see the notes after them.", "values": {"host_band_gap_eV": 3.98, "p_type_limit_above_valence_band_eV": 1.58, "n_type_limit_below_conduction_band_eV": 0.28, "growth_for_these_limits": "the best for each doping", "are_only_lower_bounds": true}, "structure": {"origin_choice": 2, "cell": {"a": 4.851, "c": 10.621}, "sites": [["Sc", "4a", 0, 0.25, 0.125], ["V", "4b", 0, 0.25, 0.625], ["O", "16f", 0.1617, 0.0111, 0.2928]], "relaxed_in": "r²SCAN", "starting_structure": "a calculated one from the Open Quantum Materials Database"}, "ground_state": {"method": "r²SCAN", "program": "our DFT code", "energy_above_hull_meV_per_atom": 24, "magnetic_order": "none"}, "notes_on_the_results": {"notes": ["p-type limit: 1.58 eV, counted from the valence-band top into the gap. With the Fermi level there, the VO₄ vacancy (3+) costs nothing. This is in the growth that favours p-type doping most, with chemical potentials, counted from the elements at 0 K, of −8.27 eV for Sc, −6.01 eV for V and −1.10 eV for O, in equilibrium with O₂ gas at 1000 K and 1 bar and solid ScV₃O₉ from Alexandria. The limit depends on how stable solid ScV₃O₉ really is, for which only a predicted structure was used.", "In that growth, with the Fermi level at the valence-band top, the formation energies, in the order in which the donors would pin it, are −4.75 eV for the VO₄ vacancy (3+), −5.95 eV for interstitial V (5+), −2.37 eV for the O vacancy (2+), −4.47 eV for interstitial V (4+, spin 1/2), −7.65 eV for V on O (7+), −5.97 eV for V on O (6+, spin 1/2), −1.94 eV for V on Sc (2+), −4.47 eV for V on O (5+, spin 1), −3.52 eV for Sc on O (5+), −2.34 eV for V on O (4+, spin 1/2), −1.34 eV for interstitial Sc (3+), −0.42 eV for V on Sc (+, spin 1/2), −1.46 eV for Sc on O (4+, spin 1/2), 0.24 eV for V on O (3+, spin 1), 0.66 eV for interstitial Sc (2+, spin 1/2), 1.03 eV for Sc on O (3+, spin 1), 3.44 eV for O on V (4+, spin 1/2), 2.98 eV for V on O (2+, spin 1/2), 4.83 eV for O on V (3+), 7.02 eV for O on Sc (3+), 5.53 eV for O on V (2+, spin 1/2), 7.39 eV for O on Sc (2+, spin 1/2), 5.88 eV for V on O (+, spin 1), 6.38 eV for O on Sc (+) and 7.52 eV for O on V (+). Where a defect costs more at a greater charge, by these energies it never takes that charge with the Fermi level in the gap. Around the VO₄ vacancy (3+), its 8 nearest Sc (at first 3.43 to 3.60 Å away) move about 0.1 Å outwards, and its 4 nearest V (at first 3.60 Å away) move about 0.15 Å inwards, counted from where the ion's middle was.", "n-type limit: 0.28 eV, counted from the conduction-band bottom into the gap. With the Fermi level there, the Sc vacancy (3−) and Sc on V (2−) cost nothing. By HSE06's edges that is too near the edge to tell whether n-type doping is hindered. This is in the growth that favours n-type doping most, with chemical potentials, counted from the elements at 0 K, of −6.67 eV for Sc, −3.77 eV for V and −2.06 eV for O, in equilibrium with solid V₇O₁₃ from the Materials Project and solid V₈O₁₅ from the Materials Project.", "In that growth, with the Fermi level at the conduction-band bottom, the formation energies, in the order in which the acceptors would pin it, are −0.84 eV for the Sc vacancy (3−), −0.56 eV for Sc on V (2−), 0.21 eV for the V vacancy (5−), 3.21 eV for O on V (6−, spin 1/2), 2.31 eV for the V vacancy (4−, spin 1/2), 1.34 eV for interstitial O (2−), 4.78 eV for O on V (5−), 5.24 eV for O on Sc (5−), 4.20 eV for O on Sc (4−, spin 1/2), 5.12 eV for O on V (4−, spin 1/2), 2.76 eV for the Sc vacancy (2−, spin 1/2), 4.24 eV for O on Sc (3−), 5.77 eV for O on V (3−), 2.35 eV for Sc on V (−, spin 1/2), 4.93 eV for O on Sc (2−, spin 1/2), 3.14 eV for interstitial O (−, spin 1/2), 7.45 eV for O on V (2−, spin 1/2), 7.13 eV for O on Sc (−) and 9.73 eV for O on V (−, spin 1). Where a defect costs more at a greater charge, by these energies it never takes that charge with the Fermi level in the gap. Around the Sc vacancy (3−), its 8 nearest O (at first 2.19 to 2.27 Å away) move about 0.2 Å outwards.", "The O vacancy (+), Sc on O (+), O on V (7−), Sc on O (−) and V on O (−) are left out, since each doesn't hold that charge here, and gives electrons to the conduction band or to distant atoms. Whether a defect holds a charge was tested only in PBEsol or r²SCAN, so a state that is left out might be held with the Fermi level between r²SCAN's band edge and HSE06's. The n-type limit lies beyond r²SCAN's own band edge, so such a state could pin the Fermi level sooner. A hole or an electron in a wide orbital that is made of a band's own states is taken to move with that band's edge from r²SCAN to HSE06. The formation energies above include that change, which is 1.32 eV for O on Sc (3+), 1.32 eV for O on Sc (2+, spin 1/2), 0.66 eV for the Sc vacancy (2−, spin 1/2) and 0.58 eV for O on Sc (4−, spin 1/2).", "A self-trapped electron in the perfect crystal, which isn't counted here, costs nothing with the Fermi level 0.53 eV below the conduction-band bottom, so by this method it pins the Fermi level there first.", "The remaining notes are on the crystal's structure and ground state.", "The crystal lies 24 meV per atom above another structure of this formula, a measured one (COD 4501809) in space group I4_1/amd."]}, "run_times": {"this_property": ["Our DFT code, r²SCAN single point (12 atoms, 75 k-points): 4 s on 4 vCPUs (AMD EPYC).", "Our DFT code, HSE06 single point with band energies (12 atoms, 75 k-points, bands at 1 k-point): 24 s on 16 vCPUs (AMD EPYC).", "Our DFT code, r²SCAN single point with band energies (12 atoms, 147 k-points, bands at 4 k-points): 6 s on 4 vCPUs (AMD EPYC).", "Our DFT code, r²SCAN DFPT Γ-point phonons, permittivity and Born charges with their ground state (12 atoms, 128 k-points, further k-points of its own for the field's response): 15 s on 16 vCPUs (AMD EPYC).", "pydefect, finite-size charge corrections, 147 runs: 2 to 4 s each on 4 vCPUs, summing to 6.8 min.", "Its runs, timed or not, include those on the perfect crystal, and any on an element, but not those behind its hull of competing phases."]}}